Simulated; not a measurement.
{"formula": "La2Ru", "space_group": "C2/m", "property": "orbital make-up of the electronic states", "method": {"name": "r²SCAN+rVV10, with Löwdin's projections of the states", "program": "our DFT code", "known_error": "In our tests on 61 crystals, our DFT code and VASP agreed within 0.05 eV on a centre and 1 point on a share nine times in ten, but another choice of orbitals often changes a share by 10 to 60% of itself, and typically moves a centre by 0.1 eV, or by 0.3 for an early metal's d and 0.7 for a metal's p."}, "notes": ["Our DFT code projects the states on free atoms' orbitals, made orthogonal by Löwdin's method, and our own script averages over energy, so counts and shares are approximate.", "A shell's centre is the mean energy of the middle 80% of its filled states, over all its element's atoms, and its marks are the means around their 10% and 90% points. Its count includes its share of the bonds, so a formally empty shell has one too.", "Energies are from the Fermi level, and states are counted down to −12 eV, or −17 for La 5d. A shell may have gaps between its marks, so its centre is a mean and needn't be a level. Weight in a distant band can pull a mark far out, and the centre too.", "Densities of states are of both spins, and are converged to about 5%, except beside narrow peaks and in dips. Those at the Fermi level are averaged over about 0.1 eV, so beside a steep edge they take in its tail.", "The rest of the states lies in shells that aren't named, such as most elements' outer s, or in no orbital, as between the atoms. Most metals' empty p shells aren't projected on, so their neighbours' counts and shares take in part of that weight.", "The d shell of La is wide enough to take in part of the neighbours' states, so its weight in the filled states and at the Fermi level can be too high.", "The f shell of La is empty in the free atom, so its count is mixed in from other states, and its weight in the filled states and at the Fermi level depends much on the projection."], "caution": "The crystal's structure or ground state is in some doubt; see the notes after the results.", "structure": {"cell": {"a": 13.826, "b": 4.19, "c": 6.403, "beta": 103.18}, "sites": [["La", "4i", 0.1089, 0, 0.3232], ["La", "4i", 0.3503, 0, 0.1726], ["Ru", "4i", 0.2656, 0, 0.6837]], "relaxed_in": "r²SCAN+rVV10", "starting_structure": "a calculated one from the Alexandria database"}, "values": {"filled_shells": {"La 5d": {"electrons_per_atom": 2.2, "centre_eV": -1.7, "lower_mark_eV": -3.2, "upper_mark_eV": -0.4}, "La 4f": {"electrons_per_atom": 0.2, "centre_eV": -1.69, "lower_mark_eV": -3.0, "upper_mark_eV": -0.4}, "Ru 4d": {"electrons_per_atom": 7.3, "centre_eV": -2.11, "lower_mark_eV": -3.2, "upper_mark_eV": -1.1}}, "states_at_the_fermi_level_per_eV_per_atom": 0.64, "mean_states_per_eV_per_atom_in_ranges_from_the_fermi_level": {"−1.5 to 0 eV": 0.97, "−0.3 to 0 eV": 0.58, "0 to 0.3 eV": 0.85, "0 to 1.5 eV": 1.13}, "shares_at_the_fermi_level_percent": {"La 5d": 64, "Ru 4d": 13, "La 4f": 6, "the rest": 17}, "states_at_the_fermi_level_per_eV_per_atom_of_its_element": {"La 5d": 0.62, "La 4f": 0.055, "Ru 4d": 0.26}}, "ground_state": {"method": "r²SCAN+rVV10", "program": "our DFT code", "energy_above_hull_meV_per_atom": 58, "magnetic_order": "none"}, "notes_on_the_results": {"notes": ["Within 1.5 eV of the Fermi level the density of states, per eV and atom and averaged over about 0.1 eV, is highest (1.70) at the lower end of that range. Within 1.5 eV of the Fermi level it is lowest (0.56) at −0.10 eV.", "The remaining notes are on the crystal's structure and ground state.", "The crystal lies 58 meV per atom above another structure of this formula, one from OQMD in space group Pnma."]}, "run_times": {"this_property": ["Our DFT code, r²SCAN+rVV10 single point with density of states (6 atoms, 486 k-points, 2,816-point k-mesh for the density of states): 43 s on 16 vCPUs (AMD EPYC)."]}}